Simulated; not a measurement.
{"formula": "NpIClF", "space_group": "R3m", "property": "orbital make-up of the electronic states", "method": {"name": "r²SCAN+rVV10, with Löwdin's projections of the states", "program": "our DFT code", "known_error": "In our tests on 61 crystals, our DFT code and VASP agreed within 0.05 eV on a centre and 1 point on a share nine times in ten, but another choice of orbitals often changes a share by 10 to 60% of itself, and typically moves a centre by 0.1 eV, or by 0.3 for an early metal's d and 0.7 for a metal's p."}, "notes": ["Our DFT code projects the states on free atoms' orbitals, made orthogonal by Löwdin's method, and our own script averages over energy, so counts and shares are approximate.", "A shell's centre is the mean energy of the middle 80% of its filled states, over all its element's atoms, and its marks are the means around their 10% and 90% points. Its count includes its share of the bonds, so a formally empty shell has one too.", "What a shell has below the lowest energy that is counted, as in the 2s bands of N, O and F, is left out, so its count can be short.", "Energies are from the valence-band top, and states are counted down to −12 eV. A shell may have gaps between its marks, so its centre is a mean and needn't be a level. Weight in a distant band can pull a mark far out, and the centre too.", "In reality the 5f states of Np are much changed by spin–orbit coupling and by correlation, which are left out, so their figures are only a rough guide.", "The shares of the highest filled and the lowest empty state are means over any states that are degenerate with them. Those within 0.3 eV can differ, since a flatter band nearby can outweigh that state.", "The rest of the states lies in shells that aren't named, such as most elements' outer s, or in no orbital, as between the atoms. Most metals' empty p shells aren't projected on, so their neighbours' counts and shares take in part of that weight.", "The d shell of Np is wide enough to take in part of the neighbours' states, so its weight in the filled states can be too high.", "These states are calculated without spin–orbit coupling, which would split I 5p.", "The remaining notes are on the crystal's structure and ground state.", "A partly filled 5f shell has several states in r²SCAN, and a calculation can end in one that is up to 0.1 eV per atom above the lowest, with another gap and another ranking of the magnetic orders.", "The ground state's moments on neptunium are the spins alone, without the orbital moments that spin–orbit coupling brings. The real moments on neptunium, and their order, may be quite different, or they may vanish.", "r²SCAN puts the filled 5f levels of neptunium too high and the empty ones too low, so the real gap may be much wider than r²SCAN's, as it was by 1.5 to 2 eV in our tests of three dioxides.", "With spin–orbit coupling a gap in r²SCAN+rVV10 is usually too narrow, so it needn't be nearer the real one than the gap without.", "r²SCAN+rVV10 can choose the wrong magnetic order, or give one to a crystal that really has none."], "caution": "The crystal's structure or ground state is in some doubt; see the notes after the results.", "structure": {"cell": {"a": 4.17, "c": 21.192}, "sites": [["Np", "3a", 0, 0, 0], ["I", "3a", 0, 0, 0.4389], ["Cl", "3a", 0, 0, 0.254], ["F", "3a", 0, 0, 0.667]], "relaxed_in": "r²SCAN+rVV10", "starting_structure": "a calculated one from the Alexandria database"}, "values": {"filled_shells": {"Np 6d": {"electrons_per_atom": 1.2, "centre_eV": -4.31, "lower_mark_eV": -6.9, "upper_mark_eV": -1.7}, "Np 5f": {"electrons_per_atom": 4.2, "centre_eV": -0.1, "lower_mark_eV": -1.4, "upper_mark_eV": 0.0}, "I 5p": {"electrons_per_atom": 5.2, "centre_eV": -2.1, "lower_mark_eV": -3.2, "upper_mark_eV": -1.3}, "Cl 3p": {"electrons_per_atom": 5.4, "centre_eV": -3.9, "lower_mark_eV": -4.6, "upper_mark_eV": -3.2}, "F 2p": {"electrons_per_atom": 5.4, "centre_eV": -6.41, "lower_mark_eV": -7.0, "upper_mark_eV": -4.8}}, "shares_within_0.3_eV_of_the_valence_band_top_percent": {"Np 5f": 95, "I 5p": 2, "Cl 3p": 1, "F 2p": 1, "Np 6d": 1}, "shares_within_0.3_eV_of_the_conduction_band_bottom_percent": {"Np 5f": 91, "Np 6d": 5, "Cl 3p": 1, "I 5p": 1, "F 2p": 1, "the rest": 1}, "shares_of_the_highest_filled_state_percent": {"Np 5f": 87, "I 5p": 9, "Cl 3p": 1, "F 2p": 1, "the rest": 1}, "shares_of_the_lowest_empty_state_percent": {"Np 5f": 90, "Np 6d": 6, "Cl 3p": 2, "the rest": 2}, "other_spins_edge_below_the_valence_band_top_eV": 0.92, "other_spins_edge_above_the_conduction_band_bottom_eV": 0.79, "top_and_bottom_have_opposite_spins": false}, "ground_state": {"method": "r²SCAN+rVV10", "program": "our DFT code", "energy_above_hull_meV_per_atom": 0, "magnetic_order": "ferromagnetic", "kind_of_order_is_decided_in_this_method": false}, "notes_on_the_results": {"notes": ["The remaining notes are on the crystal's structure and ground state.", "The magnetic order is undecided, since the lowest states are too close to rank with confidence."]}, "run_times": {"this_property": ["Our DFT code, r²SCAN+rVV10 single point with density of states (4 atoms, 7×7×7 k-mesh, 16×16×16 k-mesh for the density of states, spin-polarised): 41 s on 16 vCPUs (Intel Xeon)."]}}